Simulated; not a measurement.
{"material": "amorphous Si₂₁Ag₁₅Te₅₆Se₈", "nominal_atomic_percent": {"Ag": 15.0, "Se": 8.0, "Si": 21.0, "Te": 56.0}, "how_its_cells_were_made": "The learned potential PET-MAD-S 1.6 cooled 6 melts of about 100 atoms (starting temperature 1300 to 1700 K) at 15 to 19 K/ps, under 1 GPa and with its pressure corrected to DFT's, to 45% of their starting temperature, and then to 300 K in a few ps. VASP, in r²SCAN+rVV10 without spin, then relaxed each glass's atoms and volume at 0 K. The melts were cooled under a load, which was chosen to bring six trial glasses near their measured densities. So fast a quench leaves more disorder than a real glass has, and the composition may really crystallise or unmix.", "cell": "Number 4 of 6. One cell's values scatter about the glass's.", "atoms_in_the_cell": {"Ag": 16, "Se": 8, "Si": 22, "Te": 58}, "structure": {"method": "A learned potential's quench, last relaxed in r²SCAN+rVV10 by our DFT code.", "cubic_cell_side_angstrom": 14.668, "positions_angstrom": {"Ag": [[9.29, 13.11, 8.08], [11.11, 9.25, 13.74], [14.51, 12.75, 5.18], [9.21, 3.29, 13.23], [2.31, 0.06, 10.84], [10.44, 1.68, 3.36], [3.18, 2.93, 11.17], [4.29, 5.29, 7.76], [11.93, 13.95, 4.38], [2.72, 12.31, 12.42], [5.66, 12.88, 12.13], [1.69, 0.07, 3.84], [0.08, 6.94, 0.57], [1.05, 7.97, 8.28], [13.43, 5.24, 2.49], [3.03, 5.83, 11.74]], "Se": [[1.15, 13.02, 7.3], [10.42, 2.06, 0.7], [4.93, 9.23, 1.04], [13.38, 11.57, 3.24], [10.33, 11.02, 1.26], [9.88, 9.84, 5.55], [4.47, 6.06, 3.14], [8.52, 9.35, 13.34]], "Si": [[6.99, 9.67, 1.97], [4.57, 6.88, 1.01], [13.89, 9.42, 3.74], [14.48, 2.93, 10.56], [11.3, 0.02, 0.33], [0.56, 8.86, 11.76], [2.29, 6.48, 3.89], [5.48, 13.56, 1.18], [8.61, 9.51, 8.92], [5.35, 12.74, 3.35], [7.97, 3.05, 7.0], [9.98, 5.85, 5.27], [11.37, 1.05, 7.52], [0.59, 1.85, 7.65], [10.11, 1.56, 9.54], [5.31, 1.06, 2.2], [2.69, 0.54, 14.61], [13.57, 0.11, 0.96], [0.44, 0.7, 13.95], [3.01, 10.54, 10.32], [10.05, 8.02, 4.32], [8.25, 10.83, 0.36]], "Te": [[3.19, 12.76, 0.47], [0.07, 13.3, 12.54], [7.19, 11.33, 8.02], [5.83, 0.23, 4.54], [12.94, 4.95, 14.45], [6.65, 6.37, 14.3], [11.84, 13.3, 7.09], [13.69, 6.81, 6.45], [9.24, 3.87, 9.03], [11.53, 11.57, 10.39], [2.97, 9.41, 12.63], [10.1, 13.49, 2.28], [7.52, 5.08, 5.57], [1.61, 3.81, 8.93], [14.05, 9.59, 6.22], [11.32, 1.94, 11.78], [2.47, 0.57, 6.54], [1.38, 8.56, 2.61], [2.95, 1.96, 2.02], [2.88, 12.1, 3.72], [0.61, 6.62, 10.67], [14.24, 12.33, 0.63], [2.95, 7.22, 6.25], [7.03, 2.84, 1.96], [7.41, 13.17, 14.24], [9.51, 5.85, 12.02], [12.15, 7.9, 2.78], [13.87, 9.24, 13.84], [13.77, 1.06, 3.27], [4.11, 12.78, 9.87], [5.87, 1.93, 7.87], [2.62, 6.01, 14.45], [10.58, 6.35, 14.48], [8.08, 0.2, 9.89], [11.17, 6.09, 7.51], [5.2, 4.9, 10.35], [11.78, 8.85, 10.98], [13.14, 2.68, 6.53], [8.21, 7.55, 2.58], [3.54, 11.28, 6.35], [6.46, 3.6, 14.0], [7.04, 11.06, 4.12], [4.95, 9.07, 5.27], [4.27, 8.82, 8.95], [10.93, 4.41, 3.46], [7.7, 7.18, 8.79], [5.88, 7.69, 10.93], [7.7, 10.77, 10.9], [14.46, 0.49, 9.65], [11.07, 9.59, 8.25], [0.77, 3.03, 12.94], [0.52, 10.56, 9.8], [4.16, 3.18, 5.96], [4.35, 0.98, 12.74], [0.89, 4.47, 4.02], [10.67, 13.57, 12.83], [9.35, 1.14, 5.9], [12.42, 4.33, 10.62]]}}, "density": {"method": "The volume that VASP's r²SCAN+rVV10 gave after the learned potential's quench.", "known_error": "It was about 4% under the measured density in 32 chalcogenide glasses and films.", "g_per_cm3": 5.46}, "thermal_conductivity": {"method": "Calculated by the harmonic theory of Allen and Feldman, in r²SCAN+rVV10 without spin, by our plane-wave PAW DFT code. That relaxed the cell's atoms again at its volume, to 0.003 eV/Å, and found its force constants by perturbation theory, at 420 eV and Γ. They were interpolated to 4×4×4 wavevectors. The long-ranged forces of the Born charges are left out in this cell, where the filled and empty levels at that k-point, which may be a defect's, lie within 0.5 eV, and the levels there are smeared by 0.05 eV. A mode's diffusivity sums its couplings to the others by the heat flux, and we gave that sum's delta function a Gaussian's standard deviation of 0.31 meV, which is four spacings of the lower half of the modes. The modes have Bose–Einstein statistics, and the structure is frozen at every temperature. Anharmonicity, the long free paths of sound waves, any electrons' heat and a film's interfaces are left out.", "known_error": "It usually reads low, and it failed its check on changes. For about 35 chalcogenide glasses and films at room temperature, it gave a median of about 0.75 of the measured value, and 0.6 to 1.15 for eight in ten. Most bulk selenides read about 0.7, as did Ge₂Sb₂Te₅, the best-measured film, while one laboratory's films and two Te-rich glasses mostly read high. It followed the changes among bulk Ge–Ga–Se glasses, but among like tellurides it did worse than assuming none. Other temperatures are unchecked, and many such glasses soften or crystallise below 600 K.", "at_300_k_w_per_m_k": 0.141, "along_x_y_and_z_at_300_k_w_per_m_k": [0.148, 0.131, 0.145], "by_temperature_w_per_m_k": {"100 K": 0.131, "150 K": 0.137, "200 K": 0.139, "250 K": 0.141, "300 K": 0.141, "400 K": 0.142, "500 K": 0.143, "600 K": 0.143}}, "run_times": ["r²SCAN+rVV10 relaxation, perturbation theory and Allen–Feldman sums in our DFT code (104 atoms): 3,856 s on 16 vCPUs (AMD EPYC)."]}